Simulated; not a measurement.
{"formula": "Hf4Zn2Al5", "space_group": "P2/m", "property": "plasma frequency and Fermi velocity", "method": {"name": "r²SCAN", "program": "The DFT code and BoltzTraP2 26.3.1", "known_error": "In our tests on 28 metals, its plasma frequencies missed the measured ones by 13% in the median and were mostly too high, most of all in the magnets Fe and FeSn, at 1.7 and 2.6 times the measured."}, "notes": ["BoltzTraP2 interpolated the bands from 2082 irreducible k-points. The sums over the Fermi surface are at 300 K, without spin–orbit coupling. The plasma frequency is Drude's, unscreened. All electrons are taken to have one mean free path λ, which isn't calculated. Correlations that make electrons heavier are left out."], "values": {"plasma_frequency_eV": 2.95, "rms_fermi_velocity_1e5_m_per_s": 3.78, "resistivity_times_mean_free_path_1e-16_ohm_m2": 23.1, "lowest_plasma_frequency_eV": 2.2, "highest_plasma_frequency_eV": 3.7, "resistivity_times_mean_free_path_along_best_axis_1e-16_ohm_m2": 15.0, "resistivity_times_mean_free_path_along_worst_axis_1e-16_ohm_m2": 39.5}, "structure": {"cell": {"a": 7.025, "b": 3.035, "c": 9.186, "beta": 94.57}, "sites": [["Hf", "2m", 0.2194, 0, 0.5548], ["Hf", "2m", 0.3379, 0, 0.112], ["Zn", "2n", 0.4421, 0.5, 0.3663], ["Al", "1b", 0, 0.5, 0], ["Al", "2n", 0.0708, 0.5, 0.295], ["Al", "2n", 0.3047, 0.5, 0.8334]], "relaxed_in": "r²SCAN", "starting_structure": "a calculated one from the Alexandria database"}, "ground_state": {"method": "r²SCAN", "program": "dft", "energy_above_hull_meV_per_atom": 112, "magnetic_order": "none"}, "notes_on_the_results": {"notes": ["The plasma frequency is 3.70 eV along b, 2.76 at 5° from the normal to the bc plane and 2.20 at 5° from c, with a root mean square of 2.95. On their own k-mesh, these sums have 0.41 states per eV and atom at the Fermi level.", "The resistivity times λ is 15.0 × 10⁻¹⁶ Ω m² along b, 26.2 at 8° from the normal to the bc plane and 39.5 at 8° from c, with a harmonic mean of 23.1."]}, "run_times": {"this_property": ["r²SCAN single point with band energies, 7 runs (11 atoms, 264 k-points): from 8 s (bands at 110 k-points) to 35 s (bands at 2,082 k-points) on 16 vCPUs, summing to 2.1 min.", "BoltzTraP2, band interpolation and Boltzmann transport, 4 runs (11 atoms, 6 bands): from 3 s (110 irreducible k-points) to 17 s (2,082 irreducible k-points) on 4 vCPUs (Intel Xeon), summing to 27 s.", "Together these used 35 vCPU-minutes."]}}